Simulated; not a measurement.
{"material": "amorphous Ge₂₂Te₇₈ oxide", "family": "optical oxide films and glasses", "design": {"base": "Te", "second": "Ge", "second_percent": 22, "third": null, "third_percent": 0, "fourth": null, "fourth_percent": 0}, "nominal_atomic_percent": {"Ge": 7.33, "O": 66.67, "Te": 26.0}, "method": "One cell of this glass, which learned potentials quenched from the melt and DFT then relaxed. One cell's values scatter about the glass's. Springs kept the hot anions from pairing. So fast a quench leaves more disorder than a real glass has, and the composition may really crystallise or unmix. VASP then calculated the cells in r²SCAN+rVV10 at one k-point, without spin. A cell counts as relaxed if no force is over 0.15 eV/Å. A learned potential proposes how the ions follow a strain or a field, and directions in which it slides are pinned. That can leave one cell's modulus a fifth too high. The moduli are Voigt's averages, an upper bound. Neighbours are counted within 1.32 times the cation's usual distance to its three nearest anions, and their means are over the cations. The mean bond length averages each kind of bond's median. The formation energy is from the elements' crystals and molecules, whose runs had their own cutoff and k-meshes, with no correction. The electrons' responses are plain r²SCAN's. The spectrum is of independent electrons on a finer mesh, with the empty bands raised by HSE06's shift. Tauc's line is fitted where α is 30,000 to 200,000 per cm, and no gap is given where it ends well below the cells' lowest transitions. The index is at 633 nm, from ε∞ in a finite field, with that spectrum's dispersion.", "check_against_measurements": {"summary": "Against measurements on dense films and bulk glasses of oxides and oxynitrides, this method's mean error, and its root-mean-square error in a change, were: density 1% low and 5% (45 cases); Young's modulus 18% low and 21% (29 cases); index 1% high and 3% (34 cases); dielectric constant κ 3% low and 37% (76 cases); Tauc gap 13% low and 23% (31 cases, and 1 with no value). Over amorphous materials of all sorts, they were 1% high and 2% for 50 bond lengths, and 1% high and 13% for 53 coordination numbers. No formation energy or thermal conductivity was compared.", "properties": {"density": {"bar": "met", "least_change_taken_as_resolved": "12%"}, "Young's modulus": {"bar": "missed, with an error in a change of 21% (23% among films), against a bar of 11% and 64% for predicting no change", "least_change_taken_as_resolved": "26%"}, "refractive index": {"bar": "missed, with an error in a change of 4.1% among films, against a bar of 3.5% and 19% for predicting no change", "least_change_taken_as_resolved": "7%"}, "dielectric constant κ": {"bar": "missed, with an error in a change of 37% (45% among films), against a bar of 15% and 90% for predicting no change", "least_change_taken_as_resolved": "57%"}, "Tauc gap": {"bar": "missed, with an error in a change of 23%, against a bar of 9% and 39% for predicting no change", "least_change_taken_as_resolved": "26%"}, "mean bond length": {"bar": "missed, with an error in a change of 2.7% among films, against a bar of 2% and 22% for predicting no change", "least_change_taken_as_resolved": "4%"}, "mean coordination number": {"bar": "missed, with an error in a change of 13% (15% among films), against a bar of 10% and 69% for predicting no change", "least_change_taken_as_resolved": "17%"}}}, "atoms_in_the_cell": {"Ge": 8, "O": 68, "Te": 26}, "density_g_per_cm3": 5.346, "youngs_modulus_gpa": 52.641, "mean_coordination": 4.088, "mean_bond_length_angstrom": 1.916, "formation_energy_ev_per_atom": -1.234, "bulk_modulus_gpa": 34.08, "shear_modulus_gpa": 21.183, "failures": [], "structure_from_the_learned_potential": {"cubic_cell_side_angstrom": 11.416, "positions_angstrom": {"Ge": [[7.832, 8.087, 2.178], [9.565, 4.54, 7.958], [1.481, 2.358, 9.457], [3.336, 0.561, 11.262], [2.645, 0.74, 3.016], [6.246, 5.806, 3.574], [1.454, 9.268, 10.603], [2.372, 9.061, 3.47]], "O": [[3.685, 5.584, 4.27], [2.256, 3.318, 8.05], [10.145, 0.665, 0.93], [4.914, 5.26, 8.765], [7.723, 6.564, 3.043], [0.008, 1.927, 10.349], [3.153, 1.343, 1.415], [7.935, 2.185, 5.33], [3.601, 4.217, 0.793], [4.208, 9.225, 3.401], [2.758, 10.298, 7.253], [10.302, 5.662, 2.456], [1.191, 4.997, 3.616], [9.107, 9.904, 11.014], [9.106, 3.201, 1.846], [5.561, 7.186, 4.407], [1.397, 1.894, 3.358], [2.078, 10.838, 10.98], [5.352, 11.372, 2.146], [6.412, 7.734, 8.198], [1.931, 10.597, 2.71], [1.827, 5.593, 6.136], [2.393, 7.975, 2.051], [1.744, 6.084, 0.573], [9.56, 8.466, 2.249], [2.566, 7.648, 7.718], [4.118, 4.036, 6.387], [6.625, 9.653, 9.926], [7.851, 5.424, 0.201], [10.143, 1.125, 3.646], [10.083, 6.843, 0.038], [10.312, 1.384, 6.544], [9.032, 9.404, 8.208], [4.899, 8.883, 6.18], [7.186, 8.095, 0.551], [3.84, 0.417, 4.284], [4.529, 9.132, 0.615], [4.154, 1.303, 7.35], [7.029, 9.418, 2.991], [6.379, 3.519, 7.274], [0.554, 8.715, 3.771], [10.312, 3.618, 4.492], [8.54, 5.519, 6.889], [1.458, 4.024, 10.335], [6.652, 10.399, 7.287], [0.437, 11.138, 5.143], [8.837, 2.972, 7.989], [4.953, 0.061, 10.856], [5.613, 5.012, 2.143], [7.327, 1.262, 0.447], [11.187, 4.444, 7.249], [2.569, 8.09, 4.988], [3.937, 3.097, 3.454], [8.602, 10.93, 5.693], [7.416, 5.4, 9.085], [1.317, 0.913, 8.327], [10.091, 8.83, 5.634], [0.204, 9.075, 0.356], [8.945, 0.719, 9.589], [6.02, 3.503, 10.72], [8.845, 3.134, 10.556], [6.622, 4.628, 4.849], [3.04, 1.903, 10.211], [0.005, 7.122, 7.5], [2.699, 8.019, 10.558], [10.037, 5.245, 9.5], [6.513, 2.522, 3.204], [0.686, 9.318, 9.041]], "Te": [[5.024, 3.144, 1.909], [6.581, 5.514, 7.323], [8.517, 1.29, 6.965], [6.166, 5.365, 10.538], [10.608, 10.018, 4.208], [8.741, 1.452, 2.103], [3.558, 7.382, 0.723], [8.277, 8.592, 10.006], [6.111, 2.776, 5.084], [1.159, 5.658, 7.931], [6.085, 10.271, 0.519], [1.149, 8.788, 7.239], [11.088, 7.492, 1.491], [2.431, 0.661, 6.799], [10.488, 0.152, 10.55], [10.832, 5.396, 4.236], [2.59, 4.198, 4.902], [1.72, 4.22, 0.782], [7.453, 1.995, 10.131], [4.078, 7.135, 5.712], [5.436, 10.548, 3.856], [8.228, 9.239, 6.484], [4.294, 3.241, 8.134], [11.388, 1.856, 4.852], [5.324, 9.293, 8.067], [9.616, 4.752, 11.368]]}}, "structure_relaxed_by_dft": {"cubic_cell_side_angstrom": 11.57, "positions_angstrom": {"Ge": [[7.922, 8.221, 2.182], [9.706, 4.599, 8.082], [1.523, 2.377, 9.618], [3.344, 0.545, 11.437], [2.679, 0.726, 3.042], [6.331, 5.901, 3.623], [1.437, 9.399, 10.782], [2.416, 9.158, 3.512]], "O": [[3.761, 5.64, 4.369], [2.32, 3.36, 8.224], [10.274, 0.729, 0.924], [5.024, 5.25, 8.903], [7.786, 6.679, 3.037], [0.024, 1.937, 10.48], [3.164, 1.341, 1.433], [8.039, 2.225, 5.404], [3.669, 4.255, 0.782], [4.263, 9.341, 3.454], [2.752, 10.446, 7.371], [10.521, 5.742, 2.492], [1.268, 5.039, 3.669], [9.2, 10.1, 11.143], [9.208, 3.232, 1.868], [5.621, 7.279, 4.463], [1.399, 1.855, 3.389], [2.056, 10.982, 11.162], [5.367, 11.47, 2.141], [6.476, 7.843, 8.304], [1.98, 10.713, 2.767], [1.841, 5.628, 6.208], [2.425, 8.093, 2.067], [1.796, 6.142, 0.587], [9.675, 8.557, 2.282], [2.588, 7.75, 7.812], [4.152, 4.073, 6.508], [6.703, 9.792, 10.057], [7.941, 5.501, 0.155], [10.282, 1.142, 3.658], [10.197, 6.92, 0.066], [10.43, 1.465, 6.558], [9.134, 9.566, 8.329], [4.953, 8.976, 6.273], [7.334, 8.24, 0.524], [3.916, 0.421, 4.29], [4.615, 9.18, 0.634], [4.137, 1.31, 7.456], [7.082, 9.547, 2.977], [6.518, 3.599, 7.3], [0.589, 8.84, 3.858], [10.539, 3.662, 4.47], [8.654, 5.577, 7.024], [1.502, 4.048, 10.511], [6.739, 10.504, 7.378], [0.419, 11.306, 5.186], [8.992, 3.015, 8.086], [4.958, 0.004, 11.027], [5.657, 5.083, 2.21], [7.452, 1.293, 0.451], [11.341, 4.545, 7.376], [2.654, 8.158, 5.018], [3.902, 3.174, 3.453], [8.728, 11.115, 5.833], [7.496, 5.44, 9.214], [1.351, 0.948, 8.446], [10.256, 9.027, 5.742], [0.145, 9.179, 0.341], [9.106, 0.791, 9.744], [6.147, 3.535, 10.897], [8.957, 3.2, 10.692], [6.745, 4.721, 4.898], [3.077, 1.885, 10.367], [0.047, 7.221, 7.591], [2.696, 8.155, 10.763], [10.154, 5.3, 9.646], [6.549, 2.602, 3.281], [0.719, 9.425, 9.183]], "Te": [[5.073, 3.226, 1.983], [6.705, 5.55, 7.447], [8.662, 1.349, 7.041], [6.228, 5.388, 10.651], [10.796, 10.127, 4.284], [8.873, 1.487, 2.115], [3.557, 7.464, 0.734], [8.359, 8.778, 10.174], [6.25, 2.874, 5.176], [1.184, 5.748, 7.991], [6.098, 10.386, 0.517], [1.178, 8.902, 7.39], [11.186, 7.606, 1.495], [2.434, 0.651, 6.913], [10.618, 0.196, 10.707], [11.053, 5.436, 4.254], [2.655, 4.26, 4.953], [1.793, 4.276, 0.789], [7.58, 2.03, 10.301], [4.153, 7.239, 5.766], [5.474, 10.689, 3.855], [8.364, 9.421, 6.603], [4.313, 3.256, 8.218], [11.543, 1.846, 4.847], [5.418, 9.392, 8.148], [9.696, 4.836, 11.492]]}}, "run_times": ["melt and quench on the learned potential PET-MAD-S 1.6 (with VASP's single points, to correct its pressure), 6 runs (99 to 102 atoms): 5,768 to 7,207 s each on 4 vCPUs (AMD EPYC).", "r²SCAN+rVV10 relaxation in VASP, 6 runs (99 to 102 atoms): 581 to 1,639 s each on 16 vCPUs (AMD EPYC, Intel Xeon).", "r²SCAN response to a field in VASP, 4 runs (99 to 102 atoms): 846 to 1,998 s each on 16 vCPUs (AMD EPYC, Intel Xeon).", "r²SCAN+rVV10 force constants in VASP, 4 runs (99 to 102 atoms): 1,159 to 1,728 s each on 16 vCPUs (AMD EPYC, Intel Xeon).", "r²SCAN+rVV10 elastic constants in VASP, 6 runs (99 to 102 atoms): 1,700 to 3,211 s each on 16 vCPUs (AMD EPYC, Intel Xeon).", "HSE06 levels in VASP, 4 runs (99 to 102 atoms): 194 to 277 s each on 16 vCPUs (Intel Xeon).", "r²SCAN optical spectrum in VASP, 4 runs (99 to 102 atoms): 774 to 1,142 s each on 16 vCPUs (AMD EPYC, Intel Xeon)."]}